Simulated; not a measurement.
{"formula": "CrSiAsO", "space_group": "P4/nmm", "property": "magnetic ground state among collinear orders", "method": {"name": "r²SCAN", "program": "dft", "known_error": "On metals of V to Ni other than oxides and halides in our tests, it told rightly whether a magnet has a net moment or is an antiferromagnet in 82 of 96, made strong magnets' net moments 14% too large on average, and gave moments to 13 of 22 that have no magnetic order. Its competing phases and elements may have used one too. Put on one zero, their energies agreed within 0.13 meV per atom in nine of ten, but about one magnetic run in fifty ended in another state."}, "notes": ["The moments are spins alone, and a site's is that within a sphere whose radius is about 0.4 of its atom's shortest bond.", "r²SCAN can give a metal moments that are too large, or that the real one lacks, and can choose the wrong order."], "caution": "Some of these results are doubtful; see the notes after them.", "values": {"magnetic_order": "antiferromagnetic", "kind_of_order_is_decided_in_this_method": true, "net_moment_μB_per_formula_unit": 0.0, "site_moments_μB": {"Cr": [2.94, -2.94]}, "list_of_orders_from_another_structure_or_filling": [{"order": "spins opposed in half of the Cr–Cr pairs at 2.89 Å, all at 4.07 Å and none at 8.62 Å", "energy_meV_per_magnetic_atom": -153}, {"order": "the ground state's order (spins opposed in half of the Cr–Cr pairs at 2.89 Å, all at 4.07 Å and all at 8.62 Å)", "energy_meV_per_magnetic_atom": -153}, {"order": "spins opposed in all of the Cr–Cr pairs at 2.89 Å, none at 4.07 Å and none at 8.62 Å", "energy_meV_per_magnetic_atom": -143}, {"order": "spins opposed in half of the Cr–Cr pairs at 2.89 Å, half at 4.07 Å and none at 8.62 Å", "energy_meV_per_magnetic_atom": -119}, {"order": "parallel spins", "energy_meV_per_magnetic_atom": 0}]}, "structure": {"origin_choice": 2, "cell": {"a": 4.073, "c": 8.624}, "sites": [["Cr", "2c", 0.25, 0.25, 0.5116], ["Si", "2a", 0.75, 0.25, 0], ["As", "2c", 0.25, 0.25, 0.841], ["O", "2b", 0.75, 0.25, 0.5]], "relaxed_in": "r²SCAN", "starting_structure": "a calculated one from the Open Quantum Materials Database"}, "ground_state": {"method": "r²SCAN", "program": "dft", "energy_above_hull_meV_per_atom": 684}, "notes_on_the_results": {"notes": ["By their coarse meshes of k-points, the list's energies can be several meV off.", "The runs in the list of orders had another structure, spin state or filling of the orbitals than the ground state, so their energies don't measure the coupling of its spins.", "Another structure of this formula, one from OQMD in space group Pmc2_1, lies 260 meV per atom below the crystal.", "Spins are opposed in half of the Cr–Cr pairs at 2.89 Å and in all at 4.07 Å. The spins form alternating (111) layers, 2.7 Å apart. The pairs that O bridges at over 140° are Cr–O–Cr at 4.07 Å (174°), all opposed.", "This is the lowest state found from 17 collinear starts. The list's distances and energies, per Cr, are from rougher runs with fewer k-points, on one structure close to the final one. With the two compared states relaxed and with the full k-points, this state lies 132 meV per Cr below parallel spins. The order that is lowest in the list has no final run to set against this one, so the pattern of the opposed spins is in doubt. The list leaves out further states, from −3.9 up.", "Parallel spins gain 36 meV per Cr in another structure, to which an opposed order led, and the comparison allows for that.", "In its magnetic order, a distortion strains the crystal by up to 1.5%, which is averaged out in the structure that is given."]}}